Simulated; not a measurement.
{"formula": "Ti3VMo4", "space_group": "Immm", "property": "optical response and colour of a metal", "method": {"name": "r²SCAN", "program": "dft", "known_error": "In our tests on 21 metals, its reflectance near 633 nm missed the measured one by 4 percentage points in the median, but by 19 to 28 in copper, TiN and AuAl₂, and in an earlier test by 38 in VN."}, "notes": ["The spectrum is that of independent particles, without local fields or spin–orbit coupling. The free electrons' damping isn't calculated, but taken as 0.1 eV. The transitions between bands are smeared by 0.1 eV, and their lifetimes, which would smooth peaks and dips, are left out.", "A reflectance is a flat surface's at normal incidence, and the colour is that of its mirror reflection in daylight. They and ε are means over polarisations. The film is free-standing and has that mean ε, and the sunlight is AM1.5G. The sphere is far smaller than the wavelength, and a value for a range is a mean over photon energy.", "The lowest plasmon is taken as the first energy at which ε₁ rises through zero with an ε₂ under 2, or under 5 if that zero is sharp. The strongest peak of energy loss can lie far higher. Over 8 eV ε₁ often grazes zero, so the plasmon can be many eV wide, and another zero could have counted. Its energy hasn't been tested against measurement."], "structure": {"cell": {"a": 3.14, "b": 4.623, "c": 17.035}, "sites": [["Ti", "2a", 0, 0, 0], ["Ti", "4i", 0, 0, 0.2492], ["V", "2c", 0.5, 0.5, 0], ["Mo", "4j", 0.5, 0, 0.1243], ["Mo", "4j", 0.5, 0, 0.3798]], "relaxed_in": "r²SCAN", "starting_structure": "a calculated one from the Alexandria database"}, "values": {"unscreened_plasma_energy_of_free_electrons_eV": 5.89, "least_unscreened_plasma_energy_over_polarisations_eV": 5.45, "polarisation_of_plasmon_and_onset": "along a", "lowest_plasmon_eV": 10.87, "interband_onset_eV": null, "reflectance_percent": {"450 nm": 56, "550 nm": 60, "633 nm": 62, "650 nm": 62}, "permittivity_at_633_nm": {"ε1": -5.0, "ε2": 27}, "interband_ε2": {"0.5 eV": 76, "0.75 eV": 59, "1 eV": 39, "1.25 eV": 33, "1.5 eV": 28, "2 eV": 27, "3 eV": 19, "5 eV": 15}, "plasmonic_quality_−ε1/ε2_at_633_nm": 0.18, "colour_CIELAB": {"L*": 82, "a*": 0, "b*": 3, "C*": 3}, "sunlight_absorbed_by_an_opaque_piece_percent": 33, "daylight_through_a_10_nm_film_percent": 17, "width_of_hyperbolic_range_eV": 0.0, "absorption_of_a_small_sphere_in_water_um2_per_um3": {"400 to 700 nm": 12, "700 to 1350 nm": 4.0}, "mean_interband_ε2_from_800_to_2500_nm": 43}, "ground_state": {"method": "r²SCAN", "program": "dft", "energy_above_hull_meV_per_atom": 57, "magnetic_order": "none"}, "notes_on_the_results": {"notes": ["The free electrons' plasma energy is 5.89 eV (6.2 along a, 5.9 along b and 5.5 along c). The plasmon is given for light polarised along a, where the crystal conducts best. That polarisation's ε₁ first rises through zero at 3.33 eV, but with an ε₂ of 18 that is too damped to count as a plasmon. The lowest zero that is sharp, or has little loss, is the plasmon at 10.87 eV.", "Up to 8 eV, the mean ε₂ of the transitions between bands has a local peak of 4.1 at 7.6 eV. For light polarised along a, the ε₂ of the transitions between bands is already over 1 at 0.3 eV, the lowest energy that is looked at, so no onset is given. A clear window, in which it stays under 1 just above the plasmon, is looked for only where the plasmon lies under 5 eV.", "At 633 nm, depending on the polarisation, it reflects 63% along a, 59% along b and 64% along c, a contrast of 5 points.", "The absorption of a small sphere of it in water has no strong, clear peak between 0.5 and 5 eV, but rises to 28 μm² per μm³ by 5 eV. The sphere's plasmon needs ε₁ near −3.5 and a small ε₂.", "From 3.21 eV to 3.71 eV, ε₁ is negative for one polarisation and positive for another, and that is the widest of several such stretches. But to count as hyperbolic it has to be larger in size than ε₂ in both, and no such range is 0.05 eV wide. Within that stretch it comes nearest at 3.44 eV, where ε is 0.76 + 19i along a, −0.85 + 21i along b and 0.76 + 21i along c."]}, "run_times": {"this_property": ["r²SCAN single point with independent-particle optics (8 atoms, 512 k-points, 133 bands, k·p interpolation between the k-points): 4.5 min on 4 vCPUs (Intel Xeon)."]}}